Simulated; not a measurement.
{"formula": "Zr6Si2B", "space_group": "P-62m", "property": "relaxed structure and formation energy", "method": {"name": "r²SCAN", "program": "dft", "known_error": "On alloys and other crystals with few anions or none in our tests, it missed measured formation enthalpies by 0.05 eV per atom and volumes by 1.5% on average. Its competing phases and elements may have used any of our builds. Put on one zero, their energies agreed within 0.13 meV per atom in nine of ten, but about one magnetic run in fifty ended in another state."}, "notes": ["A learned potential took the relaxation's first steps, and DFT finished it. No distortion of lower symmetry was looked for, except any that an order of spins or orbitals brings, so the crystal may be unstable against one.", "The hull is built from a list of measured and predicted phases of these elements, in the same method. Most of those were relaxed by a learned potential and then loosely by DFT, which in a few left the potential's cell as it was.", "In our tests the cohesive energies of 22 transition metals missed by 0.4 eV per atom on average, and a compound carries its elements' errors in proportion.", "The states at the Fermi level are averaged over about 0.1 eV.", "A label such as Zr1 counts that element's sites, in the structure's order.", "Our list of phases has no other structure of this formula, so none was compared."], "structure": {"cell": {"a": 7.339, "c": 3.612}, "sites": [["Zr", "3f", 0.2405, 0, 0], ["Zr", "3g", 0.5922, 0, 0.5], ["Si", "2c", "1/3", "2/3", 0], ["B", "1b", 0, 0, 0.5]], "relaxed_in": "r²SCAN", "before_relaxation": {"source": "a calculated one from the Alexandria database", "space_group": "P-62m", "cell": {"a": 7.348, "c": 3.616}, "sites": [["Zr", "3f", 0.241, 0, 0], ["Zr", "3g", 0.5924, 0, 0.5], ["Si", "2c", "1/3", "2/3", 0], ["B", "1b", 0, 0, 0.5]]}}, "values": {"formation_energy_eV_per_atom": -0.661, "energy_above_hull_meV_per_atom": 68, "cohesive_energy_eV_per_atom": 6.18, "band_gap_eV": 0.0, "states_at_fermi_level_per_eV_per_atom": 0.8, "unenhanced_sommerfeld_coefficient_mJ_per_K2_per_mol_of_atoms": 1.89, "density_g_per_cm3": 6.05, "volume_Å3_per_atom": 18.72, "magnetic_order": "none", "dimensions_of_bonding": 3, "is_polar": false, "nearest_neighbours_Å": {"Zr–B": 2.53, "Zr–Si": 2.85}, "neighbours": {"Zr1": "2 B at 2.53 Å (91° apart), 2 Si at 2.85 Å and 10 Zr (8 at 3.06 to 3.17 and 2 at 3.61 Å)", "Zr2": "4 Si at 2.87 Å, 1 B at 2.99 Å and 8 Zr (2 at 3.15, 4 at 3.17 and 2 at 3.61 Å)", "Si": "9 Zr (3 at 2.85 and 6 at 2.87 Å)", "B": "9 Zr (6 at 2.53 and 3 at 2.99 Å)"}, "shortest_distances_of_other_pairs_Å": {"Si–Si": 3.61}, "lowest_mixture_of_other_formulas": [{"formula": "Zr2Si", "space_group": "I4/mcm", "share_of_atoms": 0.667, "formation_energy_eV_per_atom": -0.827, "structure_is_from": "the Materials Project"}, {"formula": "ZrB2", "space_group": "P6/mmm", "share_of_atoms": 0.167, "formation_energy_eV_per_atom": -1.063, "structure_is_from": "the Materials Project"}, {"formula": "Zr", "share_of_atoms": 0.167}], "energy_above_that_mixture_meV_per_atom": 68}, "notes_on_the_results": {"notes": ["The formation energy is relative to ω-Zr (lower in r²SCAN than its usual form), diamond Si and α-rhombohedral B.", "The relaxed crystal is itself among the listed phases, one built by analogy with a form of Ti₆Si₂B.", "No lower state came from starting with parallel or opposed spins."]}, "run_times": {"relaxation_and_ground_state": ["The learned potential PET-MAD, first guess at the structure, which DFT may not use (9 atoms): 11 s on 4 vCPUs (AMD EPYC).", "r²SCAN single point, 13 runs (9 atoms): from 14 s (250 k-points, light settings) to 54 s (250 k-points, spin-polarised, light settings) on 4 vCPUs (Intel Xeon), summing to 6.2 min.", "r²SCAN single point, 4 runs (18 atoms, spin-polarised, light settings): from 10 s (5×5×5 k-mesh) to 37 s (180 k-points) on 16 vCPUs (Intel Xeon), summing to 1.7 min.", "r²SCAN relaxation (9 atoms, 250 k-points, 5 steps): 21 s on 4 vCPUs (Intel Xeon).", "r²SCAN single point with band energies (9 atoms, 297 k-points, bands at 132 k-points): 7 s on 16 vCPUs (AMD EPYC).", "Together these used 56 vCPU-minutes."]}}